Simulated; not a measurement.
{"formula": "NaBeInF4", "space_group": "P2_1/m", "property": "orbital make-up of the electronic states", "method": {"name": "r²SCAN+rVV10, with Löwdin's projections of the states", "program": "our DFT code", "known_error": "In our tests on 61 crystals, our DFT code and VASP agreed within 0.05 eV on a centre and 1 point on a share nine times in ten, but another choice of orbitals often changes a share by 10 to 60% of itself, and typically moves a centre by 0.1 eV, or by 0.3 for an early metal's d and 0.7 for a metal's p."}, "notes": ["Our DFT code projects the states on free atoms' orbitals, made orthogonal by Löwdin's method, and our own script averages over energy, so counts and shares are approximate.", "A shell's centre is the mean energy of the middle 80% of its filled states, over all its element's atoms, and its marks are the means around their 10% and 90% points. Its count includes its share of the bonds, so a formally empty shell has one too.", "What a shell has below the lowest energy that is counted, as in the 2s bands of N, O and F, is left out, so its count can be short.", "Energies are from the valence-band top, and states are counted down to −12 eV, or −17 for In 5s. A shell may have gaps between its marks, so its centre is a mean and needn't be a level. Weight in a distant band can pull a mark far out, and the centre too.", "The shares of the highest filled and the lowest empty state are means over any states that are degenerate with them. Those within 0.3 eV can differ, since a flatter band nearby can outweigh that state.", "The rest of the states lies in shells that aren't named, such as most elements' outer s, or in no orbital, as between the atoms. Most metals' empty p shells aren't projected on, so their neighbours' counts and shares take in part of that weight.", "These states are calculated without spin–orbit coupling, which would split In 5p.", "The remaining notes are on the crystal's structure and ground state.", "The gap of a halide in r²SCAN+rVV10 is typically 25 to 35% too narrow, by our tests."], "structure": {"cell": {"a": 5.068, "b": 5.25, "c": 7.618, "beta": 100.21}, "sites": [["Na", "2e", 0.2102, 0.25, 0.474], ["Be", "2e", 0.6812, 0.25, 0.3275], ["In", "2e", 0.8596, 0.25, 0.8557], ["F", "2e", 0.3959, 0.25, 0.2267], ["F", "2e", 0.6646, 0.25, 0.5362], ["F", "4f", 0.1473, 0.513, 0.6975]], "relaxed_in": "r²SCAN+rVV10", "starting_structure": "a calculated one from the Alexandria database"}, "values": {"filled_shells": {"In 5s": {"electrons_per_atom": 1.7, "centre_eV": -1.6, "lower_mark_eV": -6.2, "upper_mark_eV": -0.2}, "In 5p": {"electrons_per_atom": 0.6, "centre_eV": -3.59, "lower_mark_eV": -6.5, "upper_mark_eV": -0.5}, "F 2p": {"electrons_per_atom": 5.6, "centre_eV": -4.69, "lower_mark_eV": -6.4, "upper_mark_eV": -3.6}}, "shares_within_0.3_eV_of_the_valence_band_top_percent": {"In 5s": 76, "F 2p": 11, "In 5p": 8, "the rest": 5}, "shares_within_0.3_eV_of_the_conduction_band_bottom_percent": {"In 5p": 83, "F 2p": 6, "In 5s": 2, "the rest": 10}, "shares_of_the_highest_filled_state_percent": {"In 5s": 82, "F 2p": 11, "In 5p": 5, "the rest": 2}, "shares_of_the_lowest_empty_state_percent": {"In 5p": 84, "F 2p": 7, "the rest": 9}}, "ground_state": {"method": "r²SCAN+rVV10", "program": "our DFT code", "energy_above_hull_meV_per_atom": 45, "magnetic_order": "none"}, "run_times": {"this_property": ["Our DFT code, r²SCAN+rVV10 single point with density of states (14 atoms, 100 k-points, 968-point k-mesh for the density of states): 12 s on 16 vCPUs (AMD EPYC)."]}}